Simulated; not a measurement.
{"formula": "CuPS3", "space_group": "P4_2/mnm", "property": "surface energy and band edges", "of": {"face": "(1 0 0)", "termination": "2 S, with S at 0.13 Å beneath it as cut"}, "method": {"name": "r²SCAN on a slab, with HSE06 for the band edges that are marked so", "program": "dft", "known_error": "In our tests on ten faces, ionisation energies were on average 0.4 eV off in HSE06 and 0.8 in r²SCAN, and up to 1.1 and 1.7 too low (MgO), and seven faces' affinities 0.3 and 0.4 eV off on average, and up to 0.9 and 1.2; the surface energy is untested."}, "notes": ["The cut parts a slightly buckled plane of atoms, and a face that ends in the whole plane can have very different values.", "The cut breaks 5.0 Cu–S (2.28 Å) bonds per nm², for the two new faces together.", "The slab is bare and stoichiometric. A learned potential (PET-OMat) chose its cut and starting positions, from which r²SCAN relaxed it, with its middle held. A reconstruction may have been missed.", "The remaining notes are on the crystal's structure and ground state.", "r²SCAN puts Cu's and Ag's filled d levels too high, so such a compound's gap is typically 0.6 to 1.1 eV too narrow, and can close."], "values": {"surface_energy_J_per_m2": 0.18, "ionisation_energy_eV": 5.53, "electron_affinity_eV": 4.12, "ionisation_energy_hse06_eV": 6.13, "electron_affinity_hse06_eV": 3.89, "gap_at_face_eV": 1.41, "tensile_surface_stress_averaged_over_directions_N_per_m": 0.0, "outer_atoms_move_out_from_slab_middle_A": {"S": -0.02}}, "structure": {"cell": {"a": 5.318, "c": 14.903}, "sites": [["Cu", "4d", 0, 0.5, 0.25], ["P", "4e", 0, 0, 0.0957], ["S", "4f", 0.2089, 0.2089, 0], ["S", "8j", 0.2671, 0.2671, 0.3366]], "relaxed_in": "r²SCAN", "starting_structure": "a calculated one from the Materials Project", "slab": {"atoms": 60, "thickness_A": 16.0, "surface_cell": {"a": 5.32, "b": 14.9, "gamma": 90.0}}}, "ground_state": {"method": "r²SCAN", "program": "dft", "energy_above_hull_meV_per_atom": 0, "magnetic_order": "none"}, "run_times": {"this_property": ["The learned potential PET-OMat, first guess at the structure, which DFT may not use (20 atoms): 9 s on 4 vCPUs (AMD EPYC).", "The learned potential PET-OMat, screening and relaxations of candidate slabs, 3 runs (at most 128 atoms): from 59 s (1 face) to 6.1 min (12 faces) on 16 vCPUs (Intel Xeon), summing to 8.7 min.", "r²SCAN relaxation in a fixed cell, 5 runs (cell with vacuum): from 39 s (40 atoms, 8 k-points, 6 steps) to 72 s (80 atoms, 4 k-points, 5 steps) on 16 vCPUs (AMD EPYC), summing to 4.9 min.", "r²SCAN single point, 5 runs (cell with vacuum): from 17 s (60 atoms, 3 k-points) to 54 s (80 atoms, 4 k-points) on 16 vCPUs (AMD EPYC), summing to 3.0 min.", "r²SCAN single point, 5 runs: from 18 s (20 atoms, 40 k-points) to 64 s (40 atoms, 8 k-points, cell with vacuum) on 4 vCPUs (AMD EPYC), summing to 2.4 min.", "r²SCAN single point with band energies, 2 runs (8 k-points, bands at 18 k-points, cell with vacuum): 78 s (60 atoms) and 86 s (80 atoms) on 16 vCPUs (AMD EPYC).", "r²SCAN single point with band energies, 2 runs (20 atoms, bands at 1 k-point): 9 s (16 k-points) and 12 s (36 k-points) on 4 vCPUs (AMD EPYC).", "HSE06 single point with band energies (20 atoms, 36 k-points, bands at 4 k-points): 31 s on 16 vCPUs (AMD EPYC).", "HSE06 single point, 2 runs (3 k-points, cell with vacuum): 4.8 min (40 atoms) and 40 min (60 atoms) on 16 vCPUs (AMD EPYC).", "Together these used 17 vCPU-hours.", "These runs were for 3 cuts of its faces together."]}}